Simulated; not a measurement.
{"formula": "Sr3Pt8Sn", "space_group": "R3m", "property": "Mössbauer parameters", "of": {"nucleus": "119Sn"}, "method": {"name": "r²SCAN", "program": "dft", "known_error": "In our tests its isomer shifts missed 27 measured ones by 0.12 mm/s on average, and its splittings were typically a quarter off, and too large for tin(II)."}, "notes": ["The parameters are for atoms at rest. Velocities are for the γ ray of 23.87 keV. The splitting has the sign of eQVzz, for the excited level's tabulated quadrupole moment Q of −132 mb (Stone, IAEA, INDC(NDS)-0833, 2021).", "The isomer shift is against CaSnO₃ or SnO₂, from the density at the nucleus by a straight line that is fitted to the measured shifts of 27 sites. How well it ranks similar crystals hasn't been tested.", "Spin–orbit coupling is left out, which can move the gradients at and beside Pt and Sn. In our tests it moved some heavy elements' by next to nothing, and Bi's in Bi₂Se₃ by over half."], "structure": {"cell": {"a": 5.516, "c": 26.704}, "sites": [["Sr", "3a", 0, 0, 0], ["Sr", "3a", 0, 0, 0.1276], ["Sr", "3a", 0, 0, 0.5088], ["Pt", "3a", 0, 0, 0.3134], ["Pt", "3a", 0, 0, 0.8144], ["Pt", "9b", 0.1661, 0.8339, 0.8986], ["Pt", "9b", 0.1669, 0.8331, 0.3968], ["Sn", "3a", 0, 0, 0.6386]], "relaxed_in": "r²SCAN", "starting_structure": "a calculated one from the Alexandria database"}, "values": {"sites": {"Sn": {"isomer_shift_mm_per_s": 2.69, "quadrupole_splitting_mm_per_s": 0.49, "Vzz_1e21_V_per_m2": -5.93, "asymmetry": 0, "Vzz_axis": "along c"}}}, "ground_state": {"method": "r²SCAN", "program": "dft", "energy_above_hull_meV_per_atom": 55, "magnetic_order": "none"}, "notes_on_the_results": {"notes": ["By Löwdin's projections, Sn's valence shell holds 1.54 s and 2.30 p electrons, of which the p orbital along the axis of Vzz holds 0.79 electrons, and the two across it 0.75 each on average. These counts move charge from anions to cations, so they compare only between sites with like neighbours, and to about 0.03 electron. In our tests an imbalance of under 0.2 electron followed the gradient poorly. In a few test crystals an s electron was worth about +3.6 mm/s of shift, and a p electron −0.4."]}, "run_times": {"this_property": ["r²SCAN single point with electric field gradients (12 atoms, 864 k-points): 21 s on 16 vCPUs (AMD EPYC).", "r²SCAN single point with electric field gradients (12 atoms, 392 k-points): 32 s on 4 vCPUs (AMD EPYC).", "r²SCAN single point (12 atoms, 392 k-points): 47 s on 4 vCPUs (AMD EPYC).", "Together these used 11 vCPU-minutes."]}}